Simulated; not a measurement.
{"material": "amorphous Ge₂₄Ga₁₂Te₆₄", "family": "selector and phase-change alloys", "design": {"base": "Te", "second": "Ga", "second_percent": 12, "third": "Ge", "third_percent": 24, "fourth": null, "fourth_percent": 0}, "nominal_atomic_percent": {"Ga": 12.0, "Ge": 24.0, "Te": 64.0}, "method": "One cell of this glass, which learned potentials quenched from the melt and DFT then relaxed. One cell's values scatter about the glass's. The melts were cooled under a load, which was chosen to bring six trial glasses near their measured densities. So fast a quench leaves more disorder than a real glass has, and the composition may really crystallise or unmix. VASP then calculated the cells in r²SCAN+rVV10 at one k-point, without spin. A cell counts as relaxed if no force is over 0.15 eV/Å. A learned potential proposes how the ions follow a strain or a field, and directions in which it slides are pinned. That can leave one cell's modulus a fifth too high. The moduli are Voigt's averages, an upper bound. Neighbours are counted within 0.4 Å of the sum of their covalent radii but not across four-membered rings, and their means are over the atoms. The mean bond length averages each kind of bond's median. The formation energy is from the elements' crystals and molecules, whose runs had their own cutoff and k-meshes, with no correction. The electrons' responses are plain r²SCAN's. The spectrum is of independent electrons on a finer mesh, with the empty bands raised by HSE06's shift. Tauc's line is fitted where α is 100,000 to 400,000 per cm. The index is at 1550 nm, from that spectrum alone. The index leaves out the defects' absorption, below the Tauc gap or under 0.25 eV in r²SCAN. A nearly gapless cell's index can be a fifth from the others'.", "check_against_measurements": {"summary": "Against measurements on chalcogenide films and glasses, this method's mean error, and its root-mean-square error in a change, were: density 3% low and 4% (32 cases, and 1 with no value); Young's modulus 14% low and 20% (32 cases); index 7% high and 11% (18 cases); dielectric constant κ 4% high and 24% (8 cases, and 2 with no value); Tauc gap 22% low and 29% (27 cases). Over amorphous materials of all sorts, they were 1% high and 2% for 50 bond lengths, and 1% high and 13% for 53 coordination numbers. Between like materials the Tauc gap did no better than predicting no change. There were too few cases to judge dielectric constant κ. No formation energy or thermal conductivity was compared.", "properties": {"density": {"bar": "met", "least_change_taken_as_resolved": "10%"}, "Young's modulus": {"bar": "missed, with an error in a change of 20%, against a bar of 13% and 44% for predicting no change", "least_change_taken_as_resolved": "22%"}, "refractive index": {"bar": "missed, with an error in a change of 11%, against a bar of 3.5% and 22% for predicting no change", "least_change_taken_as_resolved": "13%"}, "mean bond length": {"bar": "missed, with an error in a change of 2.7% among films, against a bar of 2% and 22% for predicting no change", "least_change_taken_as_resolved": "4%"}, "mean coordination number": {"bar": "missed, with an error in a change of 13% (15% among films), against a bar of 10% and 69% for predicting no change", "least_change_taken_as_resolved": "17%"}}, "failed": {"Tauc gap, between like materials": "an error in a change of 29%, against a bar of 9% and 24% for predicting no change"}}, "atoms_in_the_cell": {"Ga": 12, "Ge": 24, "Te": 64}, "density_g_per_cm3": 5.335, "youngs_modulus_gpa": 22.982, "mean_coordination": 2.88, "mean_bond_length_angstrom": 2.676, "formation_energy_ev_per_atom": -0.045, "bulk_modulus_gpa": 17.68, "shear_modulus_gpa": 8.954, "failures": [], "structure_from_the_learned_potential": {"cubic_cell_side_angstrom": 14.886, "positions_angstrom": {"Ga": [[13.733, 13.343, 8.956], [8.243, 5.84, 3.106], [4.229, 2.577, 10.458], [7.044, 11.37, 13.588], [12.166, 4.028, 4.197], [5.753, 7.886, 0.936], [0.862, 2.115, 3.375], [13.494, 4.166, 7.205], [14.481, 14.406, 12.05], [2.553, 13.775, 2.151], [9.753, 2.515, 1.013], [1.14, 4.741, 10.36]], "Ge": [[1.332, 8.734, 6.525], [5.957, 0.117, 8.955], [0.889, 6.067, 2.324], [7.587, 3.857, 8.901], [7.393, 13.592, 6.17], [10.227, 13.193, 10.653], [2.563, 13.02, 10.238], [8.664, 7.682, 12.225], [13.873, 7.866, 14.664], [5.85, 4.129, 0.12], [10.51, 9.921, 14.765], [2.737, 7.056, 13.164], [8.802, 8.133, 8.769], [5.004, 6.616, 9.677], [12.102, 1.86, 10.286], [4.278, 6.732, 3.651], [9.374, 11.277, 4.345], [4.38, 0.864, 4.667], [11.747, 1.744, 12.785], [2.417, 10.364, 1.371], [7.592, 9.76, 5.479], [4.33, 2.946, 2.138], [12.992, 11.033, 6.074], [10.145, 13.506, 0.203]], "Te": [[9.303, 13.913, 4.452], [1.971, 6.559, 4.98], [5.468, 9.27, 13.68], [14.414, 8.35, 2.236], [12.596, 6.095, 5.68], [8.747, 9.836, 1.941], [14.511, 0.92, 9.745], [1.016, 12.047, 8.438], [3.572, 6.328, 1.107], [3.526, 9.883, 7.28], [4.302, 12.324, 0.978], [5.368, 7.767, 7.137], [2.315, 3.142, 12.086], [10.707, 7.6, 10.413], [11.871, 4.286, 9.369], [0.508, 12.279, 1.576], [11.104, 0.388, 1.809], [12.808, 12.477, 11.246], [10.235, 0.574, 9.116], [7.697, 6.098, 0.535], [12.359, 9.419, 8.027], [11.865, 10.784, 3.794], [3.023, 3.132, 4.691], [13.808, 0.962, 14.043], [6.08, 0.98, 2.642], [5.872, 13.021, 11.959], [9.846, 7.803, 3.65], [2.15, 1.323, 1.191], [9.608, 3.569, 3.452], [6.904, 8.751, 10.436], [11.296, 7.46, 14.42], [6.067, 4.945, 4.296], [4.46, 11.277, 10.3], [14.638, 7.846, 8.386], [2.629, 13.821, 4.851], [0.015, 0.446, 5.174], [3.332, 0.352, 8.909], [9.321, 10.565, 12.544], [6.386, 1.174, 6.524], [2.199, 9.739, 13.48], [12.183, 11.872, 0.152], [5.499, 4.975, 12.357], [5.785, 11.869, 5.213], [2.402, 7.181, 10.38], [8.14, 6.205, 7.195], [8.084, 4.949, 11.4], [6.65, 1.646, 10.916], [0.426, 5.78, 13.968], [0.453, 10.656, 5.009], [7.659, 12.751, 0.851], [1.113, 3.983, 7.884], [7.419, 1.925, 14.865], [1.909, 13.492, 12.667], [7.506, 12.902, 8.719], [4.859, 4.119, 8.386], [13.662, 5.243, 11.459], [9.349, 10.456, 7.604], [13.955, 3.714, 2.303], [9.73, 14.828, 12.801], [14.37, 9.717, 12.951], [12.512, 2.027, 5.925], [11.011, 3.887, 14.034], [12.124, 13.308, 6.966], [5.34, 9.042, 3.264]]}}, "structure_relaxed_by_dft": {"cubic_cell_side_angstrom": 14.955, "positions_angstrom": {"Ga": [[13.703, 13.392, 9.01], [8.305, 5.965, 3.132], [4.072, 2.439, 10.323], [7.071, 11.48, 13.64], [12.306, 4.051, 4.14], [5.828, 7.951, 0.952], [0.904, 2.076, 3.349], [13.559, 4.14, 7.156], [14.455, 14.47, 12.043], [2.66, 13.806, 2.203], [9.855, 2.604, 1.08], [1.078, 4.721, 10.332]], "Ge": [[1.383, 8.715, 6.391], [6.063, 0.116, 9.065], [0.941, 5.954, 2.194], [7.631, 3.874, 9.071], [7.422, 13.692, 6.185], [10.072, 13.381, 10.776], [2.539, 13.019, 10.313], [8.623, 7.802, 12.357], [13.937, 7.945, 14.707], [5.927, 4.243, 0.183], [10.527, 10.063, 14.816], [2.713, 7.094, 13.165], [8.882, 7.954, 8.845], [4.865, 6.673, 9.731], [12.062, 1.875, 10.285], [4.292, 6.727, 3.588], [9.514, 11.44, 4.319], [4.449, 0.9, 4.812], [11.765, 1.839, 12.818], [2.468, 10.374, 1.507], [7.801, 9.91, 5.541], [4.462, 2.888, 2.173], [13.043, 11.022, 6.096], [10.17, 13.707, 0.201]], "Te": [[9.339, 14.075, 4.443], [1.975, 6.506, 4.915], [5.548, 9.334, 13.764], [14.565, 8.261, 2.224], [12.737, 6.111, 5.625], [8.763, 10.029, 1.985], [14.488, 0.915, 9.733], [0.867, 11.903, 8.735], [3.674, 6.341, 1.002], [3.513, 9.88, 7.367], [4.361, 12.329, 0.961], [5.338, 7.826, 7.262], [2.271, 3.115, 12.028], [10.708, 7.573, 10.628], [11.915, 4.294, 9.304], [0.57, 12.317, 1.766], [11.172, 0.463, 1.858], [12.673, 12.593, 11.296], [10.152, 0.605, 9.129], [7.8, 6.168, 0.533], [12.502, 9.38, 8.102], [12.006, 10.901, 3.749], [3.097, 3.166, 4.619], [13.839, 0.993, 14.04], [6.182, 0.941, 2.825], [5.832, 13.1, 12.018], [9.894, 7.945, 3.665], [2.241, 1.281, 1.186], [9.701, 3.694, 3.486], [6.882, 8.622, 10.433], [11.336, 7.582, 14.51], [6.136, 4.948, 4.226], [4.459, 11.281, 10.399], [14.756, 7.701, 8.236], [2.71, 13.9, 4.894], [0.075, 0.448, 5.198], [3.39, 0.196, 8.83], [9.327, 10.685, 12.555], [6.456, 1.29, 6.673], [2.234, 9.772, 13.641], [12.189, 12.043, 0.083], [5.495, 4.801, 12.447], [5.875, 11.9, 5.241], [2.258, 7.242, 10.392], [8.23, 6.043, 7.251], [8.13, 5.027, 11.576], [6.452, 1.668, 11.116], [0.402, 5.839, 13.945], [0.425, 10.658, 4.962], [7.672, 12.877, 0.84], [1.106, 3.976, 7.845], [7.474, 2.019, 0.088], [1.861, 13.637, 12.697], [7.491, 12.904, 8.726], [4.908, 4.196, 8.469], [13.675, 5.22, 11.427], [9.426, 10.32, 7.819], [14.067, 3.678, 2.221], [9.666, 0.125, 12.908], [14.463, 9.837, 13.057], [12.591, 2.027, 5.841], [11.06, 3.973, 14.125], [12.194, 13.307, 6.936], [5.394, 9.055, 3.307]]}}, "run_times": ["melt and quench on a learned NEP in LAMMPS, and an anneal on PET-MAD-S 1.6, 6 runs (100 atoms): 1,118 to 1,281 s each on 4 vCPUs (AMD EPYC).", "r²SCAN+rVV10 relaxation in VASP, 6 runs (100 atoms): 511 to 1,181 s each on 16 vCPUs (AMD EPYC, Intel Xeon).", "r²SCAN response to a field in VASP, 3 runs (100 atoms): 2,483 to 3,277 s each on 16 vCPUs (AMD EPYC, Intel Xeon).", "r²SCAN+rVV10 force constants in VASP, 3 runs (100 atoms): 496 to 831 s each on 16 vCPUs (AMD EPYC, Intel Xeon).", "r²SCAN+rVV10 elastic constants in VASP, 6 runs (100 atoms): 1,024 to 1,673 s each on 16 vCPUs (AMD EPYC, Intel Xeon).", "HSE06 levels in VASP, 4 runs (100 atoms): 226 to 297 s each on 16 vCPUs (AMD EPYC, Intel Xeon).", "r²SCAN optical spectrum in VASP, 4 runs (100 atoms): 511 to 814 s each on 16 vCPUs (AMD EPYC, Intel Xeon).", "r²SCAN response to a field in VASP, with no result: 88 s on 16 vCPUs (AMD EPYC)."]}